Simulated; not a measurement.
{"formula": "Ag3PO4", "space_group": "Pmn2_1", "property": "Seebeck coefficient against doping and temperature", "of": {"carriers": "holes"}, "method": {"name": "Boltzmann equation at a constant relaxation time, on HSE06's bands with spin–orbit coupling, as our own script fitted them to its levels and r²SCAN's", "program": "The DFT code and BoltzTraP2 26.3.1", "known_error": "In our tests on 16 doped crystals with gaps under 1 eV in r²SCAN, it missed 66 measured coefficients by 20 μV/K in the median, and nine in ten by under 70."}, "notes": ["BoltzTraP2 interpolated the bands from 151 k-points that symmetry leaves distinct, and misses further points near the edges by about 1 meV.", "Each mass is that of one parabolic band with as many holes and the same conductivity or Seebeck coefficient.", "The values without an axis are for grains of all orientations side by side.", "While one sign of carrier conducts, the coefficient depends on how the relaxation time changes with energy, and not on its length. The second set of values has scattering in proportion to the density of states, which in doped crystals missed measurements by more, nearly always falling short, and sometimes had the wrong sign.", "Doping only moves the Fermi level in the static crystal's bands, which is crude at 10²¹ per cm³. Phonon drag and polarons are left out, and whether the crystal can be so doped or so heated isn't calculated.", "The remaining notes are on the crystal's structure and ground state.", "r²SCAN puts Cu's and Ag's filled d levels too high, so such a compound's gap is typically 0.8 to 1.5 eV too narrow, and can close."], "caution": "Some of these results are doubtful; see the notes after them.", "values": {"net_doping_per_cm3": [1e+18, 1e+19, 1e+20, 1e+21], "seebeck_coefficient_microvolt_per_K": {"300 K": [740, 542, 345, 155], "600 K": [811, 613, 415, 219], "900 K": [846, 647, 449, 251]}, "seebeck_coefficient_with_scattering_by_density_of_states_microvolt_per_K": {"300 K": [702, 504, 309, 130], "600 K": [784, 586, 388, 195], "900 K": [819, 627, 429, 232]}, "seebeck_coefficient_by_axis_microvolt_per_K": {"a": {"300 K": [708, 510, 314, 136], "600 K": [829, 631, 434, 250], "900 K": [893, 695, 497, 303]}, "b": {"300 K": [747, 548, 351, 159], "600 K": [807, 609, 410, 213], "900 K": [831, 633, 434, 234]}, "c": {"300 K": [720, 521, 323, 131], "600 K": [832, 634, 437, 253], "900 K": [915, 718, 520, 329]}}, "conductivity_over_relaxation_time_1e18_per_ohm_m_s": {"300 K": [0.0068, 0.068, 0.67, 6.2], "600 K": [0.0055, 0.055, 0.55, 5.3], "900 K": [0.0048, 0.047, 0.47, 4.6]}, "conductivity_over_relaxation_time_by_axis_1e18_per_ohm_m_s": {"a": {"300 K": [0.0023, 0.023, 0.22, 1.7], "600 K": [0.0017, 0.017, 0.17, 1.6], "900 K": [0.0017, 0.017, 0.17, 1.7]}, "b": {"300 K": [0.017, 0.17, 1.6, 16], "600 K": [0.014, 0.14, 1.4, 13], "900 K": [0.011, 0.11, 1.1, 11]}, "c": {"300 K": [0.0015, 0.015, 0.15, 1.2], "600 K": [0.0011, 0.011, 0.11, 1.1], "900 K": [0.0012, 0.012, 0.12, 1.2]}}, "fermi_level_below_the_valence_band_top_eV": {"300 K": [-0.16, -0.1, -0.04, 0.03], "600 K": [-0.38, -0.26, -0.14, -0.01], "900 K": [-0.61, -0.44, -0.26, -0.07]}, "conductivity_mass_in_electron_masses": {"300 K": [4.2, 4.2, 4.2, 4.6], "600 K": [5.1, 5.1, 5.1, 5.3], "900 K": [5.9, 5.9, 6.0, 6.2]}, "seebeck_mass_in_electron_masses": {"300 K": [6.8, 6.8, 6.7, 6.4], "600 K": [5.9, 5.9, 5.8, 5.7], "900 K": [5.1, 5.1, 5.1, 4.9]}, "highest_power_factor_over_relaxation_time_1e10_W_per_m_K2_s": {"300 K": 15, "600 K": 25, "900 K": 29}, "doping_at_that_power_factor_per_cm3": {"300 K": 9e+20, "600 K": 1e+21, "900 K": 1e+21}, "seebeck_coefficient_at_that_power_factor_microvolt_per_K": {"300 K": 167, "600 K": 219, "900 K": 251}, "gap_of_these_bands_eV": 1.85}, "structure": {"cell": {"a": 6.737, "b": 6.17, "c": 5.415}, "sites": [["Ag", "2a", 0, 0.1896, 0], ["Ag", "4b", 0.2128, 0.2924, 0.4663], ["P", "2a", 0, 0.7933, 0.4612], ["O", "2a", 0, 0.0129, 0.5976], ["O", "2a", 0, 0.8275, 0.179], ["O", "4b", 0.1872, 0.6629, 0.5385]], "relaxed_in": "r²SCAN", "starting_structure": "a calculated one from the Open Quantum Materials Database"}, "ground_state": {"method": "r²SCAN", "program": "dft", "energy_above_hull_meV_per_atom": 24, "magnetic_order": "none"}, "notes_on_the_results": {"notes": ["The bands are r²SCAN's, corrected by a fit to HSE06's own levels at 38 k-points. Near the edges the fit misses a point that is left out of it by about 1 meV, on average.", "The bands have a gap of 1.85 eV, against a gap of 0.66 eV in r²SCAN with spin–orbit coupling.", "Within 0.3 eV of their top, the valence bands have maxima at Γ (one valley), at the zone-boundary point k = (0, 0, 0.5) (one valley, in one spin–orbit branch, 0.07 eV lower), at the zone-boundary point k = (0.5, 0, 0) (one valley, 0.08 eV lower), at the zone-boundary point k = (0.5, 0, 0.5) (one valley, 0.22 eV lower) and further off at other points. Here k is in the reciprocal axes of the conventional cell. Valleys with a barrier of under 15 meV between them count as one. Where the coupling parts the spins, a valley that is named for a point may lie beside it.", "The highest power factor is sought among the dopings of 10¹⁷ to 10²¹ per cm³ that give the coefficient the carriers' own sign, and leave the Fermi level within 0.5 eV of the gap. At 600 and 900 K it is still rising at one of those limits.", "The remaining notes are on the crystal's structure and ground state.", "The crystal lies 24 meV per atom above another structure of this formula, one built by analogy with a form of Ag₃VO₄, in space group C2/c.", "Another structure of this formula, a measured one (COD 1007043) in space group P-43n, lies 12 meV per atom below the crystal."]}, "run_times": {"this_property": ["r²SCAN+SOC single point with band energies, 6 runs (16 atoms, 96 k-points): from 22 s (bands at 8 k-points) to 38 s (bands at 39 k-points) on 16 vCPUs, summing to 3.1 min.", "Gaussian-process model of a hybrid's correction to the bands, 3 runs: 2 s each on 4 vCPUs (AMD EPYC), summing to 6 s.", "HSE06+SOC single point with band energies, 4 runs (16 atoms, 3×3×3 k-mesh, light settings): from 56 s (bands at 6 k-points) to 3.1 min (bands at 9 k-points) on 32 vCPUs, summing to 7.1 min.", "BoltzTraP2, band interpolation and Boltzmann transport (16 atoms, 24 bands, 151 irreducible k-points): 8 s on 4 vCPUs (AMD EPYC).", "BoltzTraP2, band interpolation and search for valleys (16 atoms, 24 bands, 151 irreducible k-points): 3 s on 4 vCPUs (AMD EPYC).", "Together these used 4.6 vCPU-hours."]}}